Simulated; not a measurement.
{"formula": "AgTa4Te8", "space_group": "R-3m", "property": "Bader charges", "method": {"name": "r²SCAN+rVV10, with Bader's analysis of the density", "program": "our DFT code", "known_error": "In our tests on over 100 crystals, our DFT code's and VASP's mean charges of an element differed by 0.01 e in the median, and by about 0.3 e at most, in perchlorates, where our DFT code's match a calculation with all the electrons."}, "notes": ["A Bader charge is not an oxidation state: in a salt it's usually smaller, and in an alloy it also counts how the atoms share the space.", "Our own script averages the atoms' charges, and gives any maximum of the density on a bond between two like atoms of a non-metal or metalloid to those atoms.", "Electrons between the atoms, as in an electride, count as an atom's unless the density has a maximum there.", "The values leave out spin–orbit coupling."], "values": {"mean_charges_e": {"Ag": 0.22, "Ta": 1.29, "Te": -0.67}, "mean_basin_volumes_Å3": {"Ag": 21.1, "Ta": 15.8, "Te": 34.5}}, "structure": {"cell": {"a": 7.37, "c": 22.988}, "sites": [["Ag", "3a", 0, 0, 0], ["Ta", "3b", 0, 0, 0.5], ["Ta", "9d", 0.5, 0, 0.5], ["Te", "6c", 0, 0, 0.2459], ["Te", "18h", 0.1665, 0.8335, 0.088]], "relaxed_in": "r²SCAN+rVV10", "starting_structure": "a calculated one from the Alexandria database"}, "ground_state": {"method": "r²SCAN+rVV10", "program": "our DFT code", "energy_above_hull_meV_per_atom": 114, "magnetic_order": "none"}, "run_times": {"this_property": ["Our DFT code, r²SCAN+rVV10 single point with Bader charges (13 atoms, 245 k-points): 23 s on 16 vCPUs (Intel Xeon)."]}}